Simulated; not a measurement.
{"formula": "Zr4C2BiAs", "space_group": "P-6m2", "property": "electric field gradients and quadrupole couplings", "method": {"name": "r²SCAN", "program": "dft", "known_error": "In our tests on 74 crystals, 83 quadrupole couplings of various elements lay typically 10% from the measured ones, and within 25% four times in five, though small ones can be far off."}, "notes": ["The gradients are for atoms at rest. Vzz is the tensor's principal value of largest size. A coupling is the size of eQVzz/h, for the isotope's tabulated quadrupole moment Q (Stone, IAEA, INDC(NDS)-0833, 2021, and for Bi arXiv:2503.19488). A site's number counts its element's sites in the structure's order. The gradients are calculated with harder PAW data than usual, which can change the gradients at elements other than Bi by about a tenth.", "Spin–orbit coupling is left out, which can move the gradients at and beside Bi. In our tests it moved some heavy elements' by next to nothing, and Bi's in Bi₂Se₃ by over half.", "At Zr1, Zr2, C and As, a coarser mesh of k-points may change the gradient by up to a quarter, or by 0.04 × 10²¹ V/m² where it is small."], "structure": {"cell": {"a": 3.468, "c": 13.545}, "sites": [["Zr", "2g", 0, 0, 0.3607], ["Zr", "2h", "1/3", "2/3", 0.1793], ["C", "2i", "2/3", "1/3", 0.2673], ["Bi", "1a", 0, 0, 0], ["As", "1d", "1/3", "2/3", 0.5]], "relaxed_in": "r²SCAN", "starting_structure": "a calculated one from the Open Quantum Materials Database"}, "values": {"sites": {"Zr1": {"Vzz_1e21_V_per_m2": -0.81, "asymmetry": 0.0, "isotope": "91Zr", "quadrupole_coupling_size_MHz": 3.43, "highest_NQR_line_MHz": 1.03}, "Zr2": {"Vzz_1e21_V_per_m2": 3.65, "asymmetry": 0.0, "isotope": "91Zr", "quadrupole_coupling_size_MHz": 15.5, "highest_NQR_line_MHz": 4.66}, "C": {"Vzz_1e21_V_per_m2": 0.16, "asymmetry": 0.0}, "Bi": {"Vzz_1e21_V_per_m2": -61.1, "asymmetry": 0.0, "Vzz_axis": "along c", "isotope": "209Bi", "quadrupole_coupling_size_MHz": 623, "highest_NQR_line_MHz": 104}, "As": {"Vzz_1e21_V_per_m2": -3.53, "asymmetry": 0.0, "isotope": "75As", "quadrupole_coupling_size_MHz": 26.5, "highest_NQR_line_MHz": 13.3}}}, "ground_state": {"method": "r²SCAN", "program": "dft", "energy_above_hull_meV_per_atom": 37, "magnetic_order": "none"}, "notes_on_the_results": {"notes": ["By Löwdin's projections, Bi's p orbital along the axis of Vzz holds 1.35 electrons, and the two across it 1.08 each on average. These counts move charge from anions to cations, so they compare only between sites with like neighbours, and to about 0.03 electron. In our tests such counts followed large changes of a gradient, but not always those of about 10%."]}, "run_times": {"this_property": ["r²SCAN single point with electric field gradients (8 atoms, 3,456 k-points, 800 eV cutoff): 37 s on 16 vCPUs (AMD EPYC).", "r²SCAN single point with electric field gradients (8 atoms, 1,620 k-points, 800 eV cutoff): 67 s on 4 vCPUs (AMD EPYC).", "r²SCAN single point (8 atoms, 784 k-points): 28 s on 4 vCPUs (AMD EPYC).", "Together these used 16 vCPU-minutes."]}}